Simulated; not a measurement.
{"formula": "BaAg2HfSe4", "space_group": "I222", "property": "spin–orbit splittings at the band edges", "method": {"name": "r²SCAN with spin–orbit coupling", "program": "dft", "known_error": "In our tests on 11 semiconductors with no atom heavier than tellurium, r²SCAN's split-off energies were typically 5% under the measured ones (in Carrier and Wei, arXiv:cond-mat/0403409), while its gaps are usually too narrow, and its spin splittings have had only one test against measurement (Sakano et al., arXiv:1205.3005)."}, "notes": ["The bands, and so the gap, were made self-consistent with spin–orbit coupling, with no atom moved.", "Coordinates of k are in the reciprocal axes of the conventional cell.", "The remaining notes are on the crystal's structure and ground state.", "r²SCAN+rVV10 puts Cu's and Ag's filled d levels too high, so such a compound's gap is typically 0.6 to 1.1 eV too narrow, and can close."], "structure": {"cell": {"a": 6.865, "b": 7.573, "c": 8.509}, "sites": [["Ag", "4i", 0, 0, 0.333], ["Ba", "2b", 0.5, 0, 0], ["Hf", "2d", 0, 0.5, 0], ["Se", "8k", 0.1996, 0.2998, 0.8271]], "relaxed_in": "r²SCAN+rVV10", "starting_structure": "a calculated one from the Alexandria database"}, "values": {"r²SCAN_gap_without_the_coupling_eV": 1.04, "r²SCAN_gap_with_the_coupling_eV": 1.03, "valence_top_at": "zone-boundary point k = (0, 0, 1)", "conduction_bottom_at": "near k = (0.67, 0, 0)", "valence_spin_splitting_meV": 0, "valence_spin_splitting_coefficient_α_eV_Å": 0.08, "conduction_spin_splitting_meV": 30}, "ground_state": {"method": "r²SCAN+rVV10", "program": "dft", "energy_above_hull_meV_per_atom": 91, "magnetic_order": "none"}, "notes_on_the_results": {"notes": ["Without the coupling, neither edge is a threefold level that lies clear of the other bands, so no split-off energy is given.", "Spins at the valence edge: the band's two branches lie within 1 meV of each other. Near the zone-boundary point k = (0, 0, 1) they part by 2αk, with a linear coefficient α of 0.08 eV Å along [1 0 0], under 0.05 along [0 1 0], and next to nothing at right angles to both. The spins point towards the point or away from it, in a radial pattern, one way where k lies along [1 0 0] and the other way where it lies across that. Their component along any one axis makes up at most 70% of their squared length, with each direction of k weighted by its splitting squared. Rashba's pattern makes up 0% of the spins' squared length, with the same weights.", "Spins at the conduction edge: the band's two branches lie 30 meV apart, with their spins along [1 0 0]. The edge is a valley away from the k-points at which time reversal makes them meet, so it has no linear coefficient. Of such points the band comes nearest to the edge at Γ, 4.8 meV higher, near which its branches part by 2αk, with α of 0.23 eV Å along [1 0 0], 0.18 along [0 0 1], and next to nothing at right angles to both."]}, "run_times": {"this_property": ["r²SCAN single point, 2 runs (8 atoms): 9 s (45 k-points) and 15 s (192 k-points) on 4 vCPUs (AMD EPYC).", "r²SCAN single point with band energies, 3 runs (8 atoms, 45 k-points): from 14 s (bands at 15 k-points) to 23 s (bands at 51 k-points) on 4 vCPUs (AMD EPYC), summing to 52 s.", "r²SCAN+SOC single point with band energies (8 atoms, 45 k-points, with a search for the band edges over many further k-points): 41 s on 16 vCPUs (AMD EPYC).", "Together these used 16 vCPU-minutes."]}}